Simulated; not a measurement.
{"material": "amorphous SiO₂/largely crystalline HfO₂ with an oxide layer of 50% Ge and 50% Ti", "family": "dipole layers between amorphous silica and largely crystalline hafnia", "design": {"dopant": "Ge", "codopant": "Ti", "share": 50}, "added_cations_1e14_per_cm2": {"Ge": 3.63, "Ti": 3.63}, "method": "Learned potentials made this structure. NEP89 quenched the two films, and PET-MAD relaxed them, and then, with every mass set to 25 u, melted the middle of the stack at 5000 K, held it at 3200 K for 4.5 ps, cooled it to 1400 K in 9 ps and then to 100 K, and relaxed it. r²SCAN at 500 eV (PAW, Γ point, dipole correction) then relaxed it for up to 12 steps, towards 0.12 eV/Å. Atoms tagged 0 stayed where the potentials put them, and those tagged 2 moved as one body. The undoped stacks' and crystalline oxides' values were calculated beforehand in the DFT code, with the same PAW files. A threshold shift is the vacuum step of a blank, which is the same stack with a layer of HfO₂, less this stack's.", "check_against_measurements": "This method missed its check: for six elements, differences between mean shifts were 0.32 V off, where 0.25 was allowed and predicting no change gives 0.44. That supports a large change's direction, and not its size. The other quantities are unchecked. No measured shift was compared for Ge. Measured with Ti alone, in other stacks: about +0.25 V for 1 nm of its oxide (Maeng et al., Applied Physics Letters 96, 082905, 2010).", "limits": "There is no silicon channel, gate metal or fixed charge, and the layer was put at the interface by hand. The potentials have no explicit long-range electrostatics. PET-MAD's energies favour large dipoles more than r²SCAN's do, so it probably exaggerates differences between layers. The slab's free faces can set its gap. The melt's height is fixed by an assumed volume for each oxide, which the added thickness mostly repeats.", "note": "This is one small glass. Its step scatters from glass to glass by 0.6 to 1.2 V, depending on the layer, so only the mean of many is a prediction. A state's shares are as the DFT code divides it among the atoms, and another division would give other shares.", "zero_of_the_shifts": "The blank only adds HfO₂ to HfO₂, which should shift nothing, yet its vacuum step lies 0.26 ± 0.05 V from that of the stack with no layer, for an unknown cause. So the zero of these shifts is unsure by about that much, and those from the blank were mostly more negative than the measured ones. This layer's mean shift is negative from the blank and positive from the stack with no layer, so the calculation doesn't show which way it moves a threshold.", "threshold_shift_of_all_cells_V": {"mean": -0.12, "standard_error": 0.07, "cells": 124, "mean_from_the_stack_with_no_layer": 0.134}, "r2SCAN": {"vacuum_step_hafnia_less_silica_eV": -1.715, "slab_gap_eV": 2.953, "highest_filled_state_shares": {"O": 0.95, "Si": 0.0, "Hf": 0.05, "Ge": 0.0, "Ti": 0.0}, "lowest_empty_state_shares": {"O": 0.21, "Si": 0.0, "Hf": 0.02, "Ge": 0.02, "Ti": 0.75}, "threshold_shift_V": 0.075, "largest_force_left_eV_per_angstrom": 0.071, "dopants": {"Ge": {"effective_coordination_number": 3.97, "oxygen_bond_angstrom": 1.747, "share_of_its_oxygens_on_Si": 0.21, "share_of_its_oxygens_on_Hf": 0.57}, "Ti": {"effective_coordination_number": 4.07, "oxygen_bond_angstrom": 1.856, "share_of_its_oxygens_on_Si": 0.06, "share_of_its_oxygens_on_Hf": 0.81}}, "Si_O_Si_bridges": 43, "oxygens_on_one_Si": 10, "O_O_bonds": 0}, "HSE06_on_that_structure": {"vacuum_step_hafnia_less_silica_eV": -1.811, "slab_gap_eV": 4.219}, "structure_from_the_learned_potentials": {"cell_angstrom": [10.5, 10.5, 29.0], "elements": "O O Si O Si O Si O O O O Si O Si O O Si O O O O O O Si O O O O Si O O O Si Si Si O O Si O O Si O Si O O Si Si O O Si O Si Si O Si Si O O O O O O O O O O O Si O O Si Si O O Hf Hf O O O Hf Hf O O O O Hf Hf O Hf O Hf Hf O O O O O O O Hf Hf O O O O O O O O O Hf Hf O O O Hf Hf O O Hf O Hf O O O O Hf O Hf Hf O Hf Hf O O O O O Hf O Hf O O O O O Ge O O O O Ge O Ge O O O Ge Ti O O Ti O O Ti O O Ti", "tags": "000011001110110101010000001100001000010110110011101011110100011001001010111221221112122122212111212211112111122112121222212221112221122212121221111111111111111111111111", "positions_angstrom": [[2.664, 7.051, 7.5], [5.564, 3.476, 7.972], [6.219, 0.589, 7.002], [2.446, 10.055, 8.912], [4.388, 4.25, 11.794], [5.744, 0.257, 10.529], [6.163, 3.412, 6.471], [1.375, 8.033, 5.467], [8.207, 10.401, 10.354], [6.683, 6.815, 10.107], [9.856, 0.204, 12.554], [8.824, 4.387, 7.289], [4.954, 5.784, 11.822], [3.308, 0.607, 13.985], [7.292, 1.156, 8.114], [0.727, 5.576, 11.23], [5.41, 6.345, 5.978], [4.044, 7.145, 9.81], [6.736, 7.254, 5.668], [0.261, 10.161, 10.121], [0.376, 8.959, 7.719], [8.032, 5.595, 7.969], [9.531, 3.603, 8.529], [0.558, 3.048, 8.551], [3.46, 4.846, 8.55], [6.916, 9.828, 6.267], [4.441, 4.625, 15.436], [7.165, 2.412, 10.41], [0.179, 8.973, 6.12], [4.008, 6.889, 5.284], [3.392, 2.081, 8.572], [5.607, 4.732, 5.654], [1.27, 4.066, 11.473], [7.649, 8.38, 6.459], [3.836, 6.4, 8.427], [9.908, 4.815, 6.149], [5.872, 1.86, 6.005], [9.635, 0.376, 10.966], [5.21, 6.528, 7.576], [1.247, 7.803, 9.909], [8.417, 2.873, 11.317], [7.77, 8.082, 8.07], [5.269, 7.066, 10.868], [9.3, 6.882, 9.885], [9.162, 8.438, 5.822], [3.307, 0.58, 7.949], [7.926, 6.812, 9.053], [6.395, 9.977, 13.24], [9.938, 6.09, 14.149], [0.934, 4.253, 6.043], [2.788, 4.202, 12.03], [4.21, 3.451, 8.835], [7.066, 0.916, 9.784], [4.082, 0.396, 12.56], [1.092, 9.22, 9.136], [5.36, 10.05, 11.967], [0.987, 2.714, 5.422], [4.651, 3.502, 10.396], [1.383, 4.032, 7.572], [1.86, 5.415, 5.41], [4.829, 0.07, 7.698], [1.24, 3.275, 10.034], [9.652, 1.988, 10.68], [2.594, 0.757, 6.494], [7.766, 3.491, 6.49], [3.864, 1.732, 15.026], [0.278, 0.039, 5.614], [2.464, 6.873, 5.88], [5.148, 8.456, 11.674], [0.528, 1.597, 7.803], [0.135, 7.002, 10.782], [1.073, 1.298, 6.273], [9.366, 3.091, 15.02], [6.496, 2.922, 15.714], [9.117, 5.141, 19.261], [2.471, 8.738, 23.296], [1.0, 8.741, 21.902], [8.593, 4.462, 11.519], [8.971, 8.749, 21.695], [2.473, 1.736, 23.295], [8.93, 8.667, 19.598], [6.57, 7.872, 15.874], [7.172, 5.102, 14.178], [1.325, 10.49, 23.716], [9.516, 10.496, 20.06], [2.472, 5.234, 23.293], [10.388, 3.488, 22.18], [2.42, 2.726, 18.531], [7.725, 5.24, 23.28], [3.77, 6.987, 23.666], [5.135, 6.989, 22.19], [3.709, 1.618, 19.618], [3.768, 10.488, 23.671], [10.243, 3.481, 20.043], [1.874, 10.087, 16.758], [8.39, 2.423, 12.899], [8.972, 1.739, 21.698], [1.543, 3.089, 16.226], [1.003, 5.237, 21.897], [5.132, 10.488, 22.192], [5.9, 5.203, 19.635], [8.694, 8.708, 14.341], [6.991, 0.18, 16.024], [2.269, 7.538, 19.114], [3.717, 8.742, 21.71], [7.564, 3.923, 19.631], [7.576, 1.303, 18.25], [4.924, 3.472, 20.064], [4.623, 1.559, 17.731], [6.247, 8.74, 21.896], [5.136, 3.488, 22.189], [3.53, 2.904, 16.586], [0.82, 8.53, 14.733], [6.249, 1.737, 21.903], [9.192, 3.326, 17.736], [10.39, 6.989, 22.178], [3.743, 8.755, 19.569], [9.022, 6.992, 23.648], [6.579, 10.487, 23.714], [7.724, 8.74, 23.281], [8.975, 5.241, 21.695], [8.956, 4.479, 13.531], [1.325, 3.489, 23.716], [9.02, 10.492, 23.658], [3.721, 1.736, 21.709], [8.922, 6.524, 17.427], [10.383, 1.646, 13.786], [5.242, 0.053, 19.926], [7.726, 1.738, 23.286], [10.387, 10.492, 22.183], [3.769, 3.484, 23.665], [5.957, 10.463, 17.898], [8.952, 1.951, 19.548], [6.249, 5.24, 21.895], [6.58, 3.492, 23.711], [1.327, 6.986, 23.711], [4.96, 6.985, 20.102], [9.02, 3.49, 23.651], [0.844, 7.08, 17.995], [3.721, 5.235, 21.709], [8.178, 2.093, 16.353], [1.003, 1.74, 21.901], [6.581, 6.991, 23.709], [7.57, 6.568, 19.506], [4.683, 8.932, 17.806], [5.834, 5.883, 17.63], [10.059, 7.769, 13.794], [10.24, 8.946, 17.907], [0.572, 5.126, 18.143], [5.154, 3.46, 13.003], [0.424, 3.39, 12.728], [2.292, 8.835, 15.578], [2.664, 10.456, 19.659], [5.881, 4.009, 14.486], [3.544, 9.576, 14.66], [9.796, 0.685, 15.787], [10.181, 7.035, 19.845], [0.225, 0.004, 17.148], [7.26, 7.195, 17.477], [7.401, 8.918, 18.339], [3.418, 4.908, 17.67], [4.17, 6.033, 16.705], [0.116, 1.371, 18.248], [1.738, 0.944, 13.829], [0.764, 3.25, 17.821], [10.304, 7.914, 12.085], [2.572, 7.269, 16.396], [7.086, 9.298, 14.784]]}, "structure_after_r2SCAN": {"cell_angstrom": [10.5, 10.5, 29.0], "elements": "O O Si O Si O Si O O O O Si O Si O O Si O O O O O O Si O O O O Si O O O Si Si Si O O Si O O Si O Si O O Si Si O O Si O Si Si O Si Si O O O O O O O O O O O Si O O Si Si O O Hf Hf O O O Hf Hf O O O O Hf Hf O Hf O Hf Hf O O O O O O O Hf Hf O O O O O O O O O Hf Hf O O O Hf Hf O O Hf O Hf O O O O Hf O Hf Hf O Hf Hf O O O O O Hf O Hf O O O O O Ge O O O O Ge O Ge O O O Ge Ti O O Ti O O Ti O O Ti", "tags": "000011001110110101010000001100001000010110110011101011110100011001001010111221221112122122212111212211112111122112121222212221112221122212121221111111111111111111111111", "positions_angstrom": [[2.664, 7.051, 7.5], [5.564, 3.476, 7.972], [6.219, 0.589, 7.002], [2.446, 10.055, 8.912], [4.438, 4.251, 11.752], [5.75, 0.176, 10.365], [6.163, 3.412, 6.471], [1.375, 8.033, 5.467], [8.224, 10.36, 10.317], [6.725, 6.811, 10.12], [9.855, 0.167, 12.519], [8.824, 4.387, 7.289], [4.987, 5.787, 11.816], [3.37, 0.661, 13.772], [7.292, 1.156, 8.114], [0.776, 5.583, 11.184], [5.41, 6.345, 5.978], [4.07, 7.138, 9.808], [6.736, 7.254, 5.668], [0.281, 10.116, 10.116], [0.376, 8.959, 7.719], [8.032, 5.595, 7.969], [9.531, 3.603, 8.529], [0.558, 3.048, 8.551], [3.46, 4.846, 8.55], [6.916, 9.828, 6.267], [4.54, 4.725, 15.174], [7.17, 2.348, 10.429], [0.179, 8.973, 6.12], [4.008, 6.889, 5.284], [3.392, 2.081, 8.572], [5.607, 4.732, 5.654], [1.334, 4.082, 11.425], [7.649, 8.38, 6.459], [3.836, 6.4, 8.427], [9.908, 4.815, 6.149], [5.872, 1.86, 6.005], [9.645, 0.333, 10.934], [5.21, 6.528, 7.576], [1.309, 7.776, 9.855], [8.445, 2.847, 11.272], [7.77, 8.082, 8.07], [5.3, 7.062, 10.856], [9.345, 6.871, 9.831], [9.162, 8.438, 5.822], [3.307, 0.58, 7.949], [7.946, 6.811, 9.042], [6.499, 10.079, 13.029], [10.074, 6.13, 14.066], [0.934, 4.253, 6.043], [2.842, 4.21, 12.005], [4.21, 3.451, 8.835], [7.092, 0.88, 9.746], [4.13, 0.448, 12.351], [1.113, 9.203, 9.118], [5.391, 10.05, 11.829], [0.987, 2.714, 5.422], [4.686, 3.494, 10.37], [1.383, 4.032, 7.572], [1.86, 5.415, 5.41], [4.829, 0.07, 7.698], [1.272, 3.263, 10.015], [9.675, 1.945, 10.643], [2.594, 0.757, 6.494], [7.766, 3.491, 6.49], [3.931, 1.797, 14.785], [0.278, 0.039, 5.614], [2.464, 6.873, 5.88], [5.169, 8.443, 11.672], [0.528, 1.597, 7.803], [0.18, 6.999, 10.713], [1.073, 1.298, 6.273], [9.484, 3.166, 14.892], [6.55, 3.015, 15.581], [9.207, 5.237, 18.98], [2.559, 8.849, 22.988], [1.089, 8.852, 21.595], [8.654, 4.435, 11.424], [9.059, 8.86, 21.387], [2.561, 1.847, 22.988], [9.028, 8.756, 19.295], [6.55, 7.959, 15.622], [7.304, 5.168, 14.023], [1.413, 10.6, 23.409], [9.628, 10.587, 19.76], [2.56, 5.345, 22.986], [10.477, 3.598, 21.872], [2.505, 2.837, 18.23], [7.814, 5.351, 22.972], [3.858, 7.098, 23.358], [5.223, 7.1, 21.882], [3.789, 1.725, 19.319], [3.857, 10.598, 23.363], [10.341, 3.592, 19.759], [2.009, 10.215, 16.511], [8.449, 2.433, 12.861], [9.06, 1.85, 21.39], [1.651, 3.192, 15.929], [1.092, 5.348, 21.589], [5.221, 10.599, 21.885], [5.984, 5.305, 19.338], [8.761, 8.707, 14.246], [7.069, 0.268, 15.778], [2.344, 7.644, 18.831], [3.806, 8.853, 21.402], [7.645, 4.043, 19.351], [7.656, 1.386, 18.015], [5.006, 3.578, 19.756], [4.714, 1.657, 17.454], [6.335, 8.851, 21.589], [5.224, 3.599, 21.882], [3.628, 3.003, 16.314], [0.877, 8.586, 14.658], [6.337, 1.848, 21.596], [9.269, 3.415, 17.5], [10.478, 7.1, 21.871], [3.816, 8.862, 19.276], [9.11, 7.103, 23.34], [6.667, 10.598, 23.407], [7.812, 8.851, 22.974], [9.063, 5.352, 21.387], [9.105, 4.525, 13.407], [1.413, 3.6, 23.409], [9.108, 10.602, 23.35], [3.809, 1.846, 21.402], [9.022, 6.666, 17.137], [10.439, 1.65, 13.666], [5.323, 0.15, 19.644], [7.815, 1.848, 22.978], [10.475, 10.602, 21.875], [3.857, 3.595, 23.358], [6.034, 10.558, 17.631], [9.064, 2.042, 19.264], [6.337, 5.351, 21.588], [6.668, 3.603, 23.403], [1.416, 7.097, 23.403], [5.056, 7.104, 19.79], [9.108, 3.601, 23.343], [0.94, 7.164, 17.697], [3.809, 5.346, 21.402], [8.245, 2.161, 16.137], [1.091, 1.851, 21.593], [6.669, 7.102, 23.402], [7.662, 6.679, 19.208], [4.743, 9.05, 17.51], [5.961, 5.955, 17.334], [10.143, 7.808, 13.698], [10.355, 9.031, 17.634], [0.652, 5.218, 17.832], [5.276, 3.436, 12.882], [0.478, 3.425, 12.658], [2.418, 8.92, 15.376], [2.744, 10.569, 19.344], [6.014, 4.081, 14.308], [3.654, 9.632, 14.425], [9.864, 0.715, 15.568], [10.277, 7.126, 19.555], [0.351, 0.083, 16.906], [7.351, 7.297, 17.196], [7.493, 9.021, 18.048], [3.541, 5.016, 17.422], [4.296, 6.128, 16.433], [0.217, 1.476, 17.961], [1.796, 0.949, 13.627], [0.849, 3.356, 17.515], [10.337, 7.934, 11.991], [2.7, 7.342, 16.155], [7.149, 9.361, 14.573]]}, "run_times": ["melt and quench of 2 cells with the learned potential PET-MAD, 64 runs (168 atoms): 2,103 to 5,665 s each on 4 vCPUs (AMD EPYC, Intel Xeon).", "r²SCAN relaxation, 126 runs (168 atoms): 106 to 608 s each on 16 vCPUs (AMD EPYC, Intel Xeon).", "HSE06 single point, 4 runs (168 atoms): 455 to 755 s each on 16 vCPUs (AMD EPYC)."]}